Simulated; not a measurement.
{"formula": "Pm2GeCl2", "space_group": "R-3m", "property": "effective masses", "method": {"name": "r²SCAN+rVV10 without spin–orbit coupling or phonons, as the bare bands' conductivity masses, averaged over each edge's carriers at 300 K", "program": "Our DFT code and BoltzTraP2 26.3.1"}, "notes": ["A carrier's mass is the harmonic mean over directions.", "The distance to the next band is the least at one k-point, among the states within 0.1 eV of the edge.", "Real 4f levels, which are left out, can lie within the gap, and then take the place of a band edge.", "Spin–orbit coupling splits a degenerate valence top, and can make the holes' density-of-states mass lighter.", "Coordinates of k are in the reciprocal axes of the conventional cell.", "The remaining notes are on the crystal's structure and ground state.", "Pm is calculated as trivalent, with its 4f electrons held in the core, so their moment and levels are left out. Its PAW file is pslibrary's, regenerated with an added f projector that was set by agreement with VASP."], "caution": "Some of these results are doubtful; see the notes after them.", "values": {"electron_mass_mₑ": 0.31, "electron_masses_by_direction_mₑ": {"in the ab plane": 0.22, "along c": 3.2}, "electron_density_of_states_mass_mₑ": 1.4, "effective_density_of_conduction_states_at_300_K_per_cm3": 4.3e+19, "conduction_bottom_at": "zone-boundary point k = (0, 0.5, 1)", "distance_to_the_next_conduction_band_eV": 2.06, "hole_mass_mₑ": 1.0, "hole_masses_by_direction_mₑ": {"in the ab plane": 0.69, "along c": 12}, "hole_density_of_states_mass_mₑ": 2.3, "effective_density_of_valence_states_at_300_K_per_cm3": 8.9e+19, "valence_top_at": "Γ", "distance_to_the_next_valence_band_eV": 0.0}, "structure": {"cell": {"a": 4.186, "c": 27.853}, "sites": [["Pm", "6c", 0, 0, 0.3933], ["Ge", "3a", 0, 0, 0], ["Cl", "6c", 0, 0, 0.217]], "relaxed_in": "r²SCAN+rVV10", "starting_structure": "a calculated one from the Alexandria database"}, "ground_state": {"method": "r²SCAN+rVV10", "program": "our DFT code", "energy_above_hull_meV_per_atom": 5, "magnetic_order_without_4f_moments": "none"}, "notes_on_the_results": {"notes": ["Two bands meet at the valence top, to within 5 meV.", "The gap of these bands, 0.23 eV, is well under HSE06's, 0.43, so a light band's mass is probably too light.", "The remaining notes are on the crystal's structure and ground state.", "The crystal lies 5 meV per atom above another structure of this formula, one from Alexandria in space group P-3m1.", "Going by its neighbours Nd and Sm, Pm is probably divalent in salts such as its diiodide, but is held trivalent here. So this crystal may really lie above a mixture that holds Pm²⁺.", "In r²SCAN+rVV10, a gap as narrow as this crystal's is often half the real one, or less."], "on_the_method": {"known_error": "These bands' gap is far from HSE06's, which our tests don't cover, and a light band's mass can then be off by a factor of two or more."}}, "run_times": {"this_property": ["Our DFT code, r²SCAN+rVV10 single point with band energies, 2 runs (5 atoms, 200 k-points): 4 s (bands at 49 k-points) and 6 s (bands at 184 k-points) on 4 vCPUs (AMD EPYC).", "Our DFT code, r²SCAN+rVV10 single point with band energies, 4 runs (5 atoms, 200 k-points): from 5 s to 10 s (both of those: bands at 320 k-points) on 16 vCPUs, summing to 30 s.", "BoltzTraP2, band interpolation and Boltzmann transport (5 atoms, 3 bands, 706 irreducible k-points): 30 s on 4 vCPUs (AMD EPYC).", "Together these used 11 vCPU-minutes."]}}